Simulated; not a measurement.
{"formula": "SrMg4Sn2", "space_group": "P4_2/mnm", "property": "orbital make-up of the electronic states", "method": {"name": "r²SCAN, with Löwdin's projections of the states", "program": "our DFT code", "known_error": "In our tests on 61 crystals, our DFT code and VASP agreed within 0.05 eV on a centre and 1 point on a share nine times in ten, but another choice of orbitals often changes a share by 10 to 60% of itself, and typically moves a centre by 0.1 eV, or by 0.3 for an early metal's d and 0.7 for a metal's p."}, "notes": ["Our DFT code projects the states on free atoms' orbitals, made orthogonal by Löwdin's method, and our own script averages over energy, so counts and shares are approximate.", "A shell's centre is the mean energy of the middle 80% of its filled states, over all its element's atoms, and its marks are the means around their 10% and 90% points. Its count includes its share of the bonds, so a formally empty shell has one too.", "Energies are from the Fermi level, and states are counted down to −17 eV. A shell may have gaps between its marks, so its centre is a mean and needn't be a level. Weight in a distant band can pull a mark far out, and the centre too.", "Densities of states are of both spins, and are converged to about 5%, except beside narrow peaks and in dips. Those at the Fermi level are averaged over about 0.1 eV, so beside a steep edge they take in its tail.", "The empty d shell of Sr is projected on for the shares, and not for the counts.", "The d shell of Sr is wide enough to take in part of the neighbours' states, so its weight at the Fermi level can be too high.", "These states are calculated without spin–orbit coupling, which would split Sn 5p."], "caution": "Some of these results are doubtful; see the notes after them.", "structure": {"cell": {"a": 8.939, "c": 4.61}, "sites": [["Sr", "2a", 0, 0, 0], ["Mg", "8i", 0.1566, 0.5888, 0], ["Sn", "4f", 0.2862, 0.2862, 0]], "relaxed_in": "r²SCAN", "starting_structure": "a calculated one from the Alexandria database"}, "values": {"filled_shells": {"Sn 5s": {"electrons_per_atom": 1.7, "centre_eV": -7.58, "lower_mark_eV": -8.5, "upper_mark_eV": -3.7}, "Sn 5p": {"electrons_per_atom": 4.4, "centre_eV": -2.31, "lower_mark_eV": -4.3, "upper_mark_eV": -0.8}}, "states_at_the_fermi_level_per_eV_per_atom": 0.38, "mean_states_per_eV_per_atom_in_ranges_from_the_fermi_level": {"−1.5 to 0 eV": 0.4, "−0.3 to 0 eV": 0.28, "0 to 0.3 eV": 0.31, "0 to 1.5 eV": 0.36}, "shares_at_the_fermi_level_percent": {"Sn 5p": 23, "Sr 4d": 23, "Sn 5s": 2, "the rest": 51}, "states_at_the_fermi_level_per_eV_per_atom_of_its_element": {"Sr 4d": 0.62, "Sn 5s": 0.032, "Sn 5p": 0.31}}, "ground_state": {"method": "r²SCAN", "program": "our DFT code", "energy_above_hull_meV_per_atom": 17, "magnetic_order": "none"}, "notes_on_the_results": {"notes": ["Within 1.5 eV of the Fermi level the density of states, per eV and atom and averaged over about 0.1 eV, is highest (0.70) at the lower end of that range. Within 1.5 eV of the Fermi level it is lowest (0.21) at −0.30 eV.", "The rest of the states lies in shells that aren't named, such as most elements' outer s, or in no orbital, as between the atoms. At the Fermi level it is so large that the named shells are a poor description. Most metals' empty p shells aren't projected on, so their neighbours' counts and shares take in part of that weight."]}, "run_times": {"this_property": ["Our DFT code, r²SCAN single point with density of states, 2 runs (14 atoms, 128 k-points, 896-point k-mesh for the density of states): 31 s each on 16 vCPUs (AMD EPYC).", "Of these, the runs added for the analysis of the shells (methods run: r²SCAN) used 8.3 vCPU-minutes.", "Of these, the runs added for the analysis of the Fermi level (methods run: r²SCAN) used 8.3 vCPU-minutes.", "A calculation may also rest on runs that weren't added for it."]}}